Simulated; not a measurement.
{"formula": "YPS4", "space_group": "I4_1/acd", "property": "core-level binding energy in X-ray photoemission", "of": {"line": "P 2p3/2"}, "method": {"name": "HSE06 without the valence electrons' spin–orbit coupling, with a core electron taken out of one atom in a supercell of 48 atoms, and the valence electrons relaxed (ΔSCF)", "program": "dft", "known_error": "In our tests without moments, this calculation in HSE06 missed 25 measured lines of B to Ti by 0.45 eV on average, mostly on the low side."}, "notes": ["The hole leaves the supercell charged. The DFT code adds 0.37 eV for its periodic images, with the electrons' permittivity of 5.3 to 5.7 that it gives in r²SCAN.", "Counted from the valence band's top, an energy tells as much of that top as of the atom's charge, and a spectrum that is counted from the Fermi level would lie higher.", "The energies are the calculation's own, with no measured line to set their scale. In the supercell, the DFT code's search for a lower state of the electrons was off. Satellites, vibrations and surfaces are left out.", "The remaining notes are on the crystal's structure and ground state.", "The gap in r²SCAN is typically 20 to 30% too narrow, by our tests."], "caution": "The crystal's structure or ground state is in some doubt; see the notes after the results.", "structure": {"origin_choice": 2, "cell": {"a": 10.74, "c": 19.095}, "sites": [["Y", "8a", 0, 0.25, 0.375], ["Y", "8b", 0, 0.25, 0.125], ["P", "16e", 0.0377, 0, 0.25], ["S", "32g", 0.0661, 0.0043, 0.8391], ["S", "32g", 0.0882, 0.1133, 0.0034]], "relaxed_in": "r²SCAN", "starting_structure": "a measured one from the Crystallography Open Database"}, "values": {"binding_energy_from_the_valence_band_top_eV": 130.46, "counted_from": "the valence band's top"}, "ground_state": {"method": "r²SCAN", "program": "dft", "energy_above_hull_meV_per_atom": 0, "magnetic_order": "none"}, "notes_on_the_results": {"notes": ["The same calculation in plain r²SCAN gives 132.66 eV. Part of that difference is the core's own, and alike in all of the element's crystals.", "The remaining notes are on the crystal's structure and ground state.", "Only estimates put some other structures of this formula higher, so one may still be lower. They rest on stored DFT results in the DFT code's r²SCAN+rVV10, shifted by a fit to the scale of the DFT code's r²SCAN. Only the shift depends on structures that a learned potential relaxed."]}, "run_times": {"this_property": ["HSE06 single point (48 atoms, 9 k-points): 49 s on 16 vCPUs (AMD EPYC).", "r²SCAN DFPT permittivity and Born charges with their ground state (48 atoms, 16 k-points, further k-points of its own for the field's response): 44 s on 16 vCPUs (AMD EPYC).", "pydefect, image-charge correction: 1 s on 4 vCPUs (Intel Xeon).", "HSE06 ΔSCF core-level binding energy from a ground state and a spin-polarised core-hole run (48 atoms, 9 k-points): 20 min on 32 vCPUs (AMD EPYC).", "r²SCAN single point (48 atoms, 9 k-points): 13 s on 4 vCPUs (AMD EPYC).", "r²SCAN ΔSCF core-level binding energy from a ground state and a spin-polarised core-hole run (48 atoms, 9 k-points): 66 s on 16 vCPUs (AMD EPYC).", "Together these used 11 vCPU-hours."]}}